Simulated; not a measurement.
{"formula": "CrSi2", "space_group": "P6_222", "property": "relaxed structure and ground state", "method": {"name": "r²SCANh", "program": "dft", "in_general": "The crystal is relaxed with density functional theory in a plane-wave PAW code, using r²SCANh, a hybrid of r²SCAN with a tenth of exact exchange, with spin. DFT starts from a learned potential's guess (PET-MAD or PET-OMat) where that lies near the starting structure, and from the starting structure too where the guess goes far. A few collinear magnetic orders are tried wherever a moment survives, and the relaxation keeps the starting symmetry unless such an order lowers it. All this is at 0 K, for perfectly ordered crystals, without zero-point energy, spin–orbit coupling, a Hubbard U or long-range dispersion forces. Here r²SCAN relaxes each crystal first and searches its magnetic orders. r²SCANh then relaxes it again on a coarser k-mesh, and its energy is corrected to the usual mesh by the change that r²SCAN shows between the two. That leaves an error of about 2 meV per atom in an insulator, and up to 20 in a metal. Where both functionals give a crystal no moments and a gap of over 0.15 eV, and r²SCAN shows that the coarser mesh displaces its structure, that is corrected in the same way."}, "values": {"volume_Å3_per_atom": 11.43, "density_g_per_cm3": 5.24, "formation_energy_eV_per_atom": -0.135, "band_gap_eV": 1.23, "least_direct_gap_eV": 1.48, "magnetic_order": "none"}, "structure": {"cell": {"a": 4.347, "c": 6.288}, "sites": [["Cr", "3c", 0.5, 0, 0], ["Si", "6i", 0.1661, 0.3322, 0]], "relaxed_in": "r²SCANh", "starting_structure": "a measured one from the Crystallography Open Database", "before_relaxation": {"space_group": "P6_222", "cell": {"a": 4.422, "c": 6.351}, "sites": [["Cr", "3c", 0.5, 0, 0], ["Si", "6i", 0.1667, 0.3334, 0]]}}, "measured": ["Measured at an unlisted temperature: a = 4.422 Å and c = 6.351 Å (Arkiv foer Kemi, Mineralogi och Geologi, A 11, 1, 1934; COD 1010033). Cells that old were often given in kX units, and so may be 0.2% too short. The relaxed volume is 4.3% smaller. In the measured cell, the relaxed fractional coordinates put every atom within 0.01 Å of its measured place."], "notes_on_the_results": {"notes": ["Relaxed CrSi₂: space group P6_222, 9 atoms in the primitive cell, 11.43 Å³ per atom, 5.24 g/cm³", "Neighbours: Cr has 10 Si (4 at 2.44 and 6 at 2.51 Å) and 4 Cr at 3.02 Å. Si has 5 Si (2 at 2.44, 1 at 2.50 and 2 at 2.51 Å) and 5 Cr (2 at 2.44 and 3 at 2.51 Å).", "Formation energy: −0.135 eV per atom, from antiferromagnetic bcc Cr (space group Im-3m) and Si (space group Fd-3m).", "Magnetism: no moments. No lower state with moments came from a search in r²SCAN, or from a start with high spins in r²SCANh.", "r²SCAN had relaxed the crystal to 11.58 Å³ per atom.", "Band gap (r²SCANh): 1.23 eV, indirect, from L to M. The least direct gap is 1.48 eV, at L. On this structure r²SCAN's gap is 0.58 eV, and its least direct gap is 0.81 eV."]}, "run_times": {"this_calculation": ["r²SCAN single point, 5 runs (9 atoms): from 4 s (100 k-points) to 8 s (486 k-points) on 4 vCPUs (AMD EPYC), summing to 33 s.", "r²SCAN relaxation (9 atoms, 245 k-points, 5 steps): 6 s on 4 vCPUs (AMD EPYC).", "r²SCANh single point, 3 runs (9 atoms): from 8 s (100 k-points) to 20 s (180 k-points) on 16 vCPUs (AMD EPYC), summing to 44 s.", "r²SCANh single point (9 atoms, 100 k-points, spin-polarised): 92 s on 16 vCPUs (AMD EPYC).", "r²SCANh relaxation (9 atoms, 100 k-points, 5 steps): 28 s on 16 vCPUs (AMD EPYC).", "r²SCAN single point with band energies, 3 runs (9 atoms, 245 k-points): from 5 s (bands at 20 k-points) to 9 s (bands at 109 k-points) on 4 vCPUs (AMD EPYC), summing to 19 s.", "r²SCANh single point with band energies (9 atoms, 180 k-points, bands at 2 k-points): 44 s on 16 vCPUs (Intel Xeon).", "Together these used 59 vCPU-minutes."]}}